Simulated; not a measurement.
{"formula": "ScTi4N6", "space_group": "Cmcm", "property": "Bader charges", "method": {"name": "r²SCAN, with Bader's analysis of the density", "program": "our DFT code", "known_error": "In our tests on over 100 crystals, our DFT code's and VASP's mean charges of an element differed by 0.01 e in the median, and by about 0.3 e at most, in perchlorates, where our DFT code's match a calculation with all the electrons."}, "notes": ["Sites are numbered by element in the order of the structure's list, and are given only where an element's atoms differ by 0.05 e or more.", "A Bader charge is not an oxidation state: in a salt it's usually smaller, and in an alloy it also counts how the atoms share the space.", "Our own script averages the atoms' charges, and gives any maximum of the density on a bond between two like atoms of a non-metal or metalloid to those atoms.", "Electrons between the atoms, as in an electride, count as an atom's unless the density has a maximum there."], "structure": {"cell": {"a": 2.95, "b": 9.86, "c": 15.242}, "sites": [["Sc", "4c", 0, 0.147, 0.25], ["Ti", "8f", 0, 0.109, 0.6373], ["Ti", "8f", 0, 0.3705, 0.55], ["N", "4a", 0, 0, 0], ["N", "4c", 0, 0.8091, 0.25], ["N", "8f", 0, 0.2685, 0.0832], ["N", "8f", 0, 0.465, 0.6605]], "relaxed_in": "r²SCAN", "starting_structure": "a calculated one from the Alexandria database"}, "values": {"mean_charges_e": {"Sc": 1.92, "Ti": 2.01, "N": -1.66}, "charges_of_unlike_sites_e": {"N1": -1.73, "N2": -1.56, "N3": -1.71, "N4": -1.63}, "mean_basin_volumes_Å3": {"Sc": 8.7, "Ti": 7.4, "N": 12.1}}, "ground_state": {"method": "r²SCAN", "program": "our DFT code", "energy_above_hull_meV_per_atom": 5, "magnetic_order": "none"}, "run_times": {"this_property": ["Our DFT code, r²SCAN single point with Bader charges (22 atoms, 480 k-points): 21 s on 16 vCPUs (AMD EPYC)."]}}